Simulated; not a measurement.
{"formula": "V2Sn", "space_group": "I4/mmm", "property": "magnetic ground state among collinear orders", "method": {"name": "r²SCAN", "program": "dft", "known_error": "On insulators without a U in our tests, it told rightly whether a magnet has a net moment or is an antiferromagnet in 124 of 135, missed measured ordered moments by 0.4 μB on average, and gave an order to 9 of 22 that really have none. Its competing phases and elements may have used any of our builds. Put on one zero, their energies agreed within 0.13 meV per atom in nine of ten, but about one magnetic run in fifty ended in another state."}, "notes": ["The moments are spins alone, and a site's is that within a sphere whose radius is about 0.4 of its atom's shortest bond.", "The values with spin–orbit coupling rest on a further run, with no atom moved and the spins started along c. All the others leave it out.", "In an intermetallic compound, boride, carbide or silicide of a transition metal, the gap in r²SCAN can be too wide as well as too narrow."], "caution": "Some of these results are doubtful; see the notes after them.", "structure": {"cell": {"a": 3.343, "c": 8.827}, "sites": [["V", "4e", 0, 0, 0.3207], ["Sn", "2a", 0, 0, 0]], "relaxed_in": "r²SCAN", "starting_structure": "a calculated one from the Open Quantum Materials Database"}, "values": {"magnetic_order": "antiferromagnetic", "kind_of_order_is_decided_in_this_method": true, "net_moment_μB_per_formula_unit": 0.0, "site_moments_μB": {"V": [1.73, -1.73]}, "with_spin_orbit": {"sizes_of_spin_moments_μB": {"V": 1.72}}, "without_it_on_the_same_k_points": {"sizes_of_spin_moments_μB": {"V": 1.72}}, "list_of_orders": [{"order": "the ground state's order (spins opposed in all of the V–V pairs at 2.67 Å and all at 3.17 Å)", "energy_meV_per_magnetic_atom": -164}, {"order": "spins opposed in all of the V–V pairs at 2.67 Å and none at 3.17 Å", "energy_meV_per_magnetic_atom": -81}, {"order": "spins opposed in half of the V–V pairs at 2.67 Å and all at 3.17 Å (0.7 μB on V)", "energy_meV_per_magnetic_atom": -5.1}, {"order": "no moments", "energy_meV_per_magnetic_atom": 0}]}, "ground_state": {"method": "r²SCAN", "program": "dft", "energy_above_hull_meV_per_atom": 0}, "notes_on_the_results": {"notes": ["By their coarse meshes of k-points, the list's energies can be several meV off.", "Spins are opposed in all of the V–V pairs at 2.67 Å and in all at 3.17 Å. The spins form alternating (001) layers, 1.2 to 3.2 Å apart.", "This is the lowest state found from 17 collinear starts. The list's distances and energies, per V, are from rougher runs with fewer k-points, on one structure close to the final one. With the two compared states relaxed and with the full k-points, this state lies 124 meV per V below the state without moments. In the list, the states at −81, −5.1 and 0 are metals."]}}